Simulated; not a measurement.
{"formula": "V2O3F3", "space_group": "P1", "property": "altermagnetism and spin splitting", "method": {"name": "r²SCAN+U (U = 1 eV on V)", "program": "dft", "known_error": "Its classing of a given order agreed with a second analysis for all 137 antiferromagnets in our tests, so it is as sure as the calculated order and structure."}, "notes": ["These values belong to the calculated collinear order, which may well not be the real one, and another order would have others.", "The remaining notes are on the crystal's structure and ground state.", "r²SCAN+U can choose the wrong magnetic order, or give one to a crystal that really has none.", "A U can give moments to a compound with one d electron that really has none, as it does the metal SrVO₃, and VO₂, whose ions really pair."], "caution": "The crystal's structure or ground state is in some doubt; see the notes after the results.", "structure": {"cell": {"a": 5.112, "b": 5.297, "c": 8.991, "alpha": 71.49, "beta": 73.31, "gamma": 60.46}, "sites": [["V", "1a", 0, 0, 0], ["V", "1a", 0.233, 0.2343, 0.2661], ["V", "1a", 0.4582, 0.5222, 0.5121], ["V", "1a", 0.7149, 0.7778, 0.756], ["O", "1a", 0.1449, 0.205, 0.1158], ["O", "1a", 0.2767, 0.9183, 0.3959], ["O", "1a", 0.3091, 0.951, 0.8633], ["O", "1a", 0.3295, 0.3732, 0.4387], ["O", "1a", 0.6553, 0.6941, 0.6157], ["O", "1a", 0.8235, 0.8734, 0.9427], ["F", "1a", 0.16, 0.6023, 0.7008], ["F", "1a", 0.1886, 0.6685, 0.153], ["F", "1a", 0.6468, 0.1263, 0.1927], ["F", "1a", 0.7133, 0.1552, 0.6471], ["F", "1a", 0.7649, 0.409, 0.913], ["F", "1a", 0.8264, 0.4705, 0.3543]], "relaxed_in": "r²SCAN+U (U = 1 eV on V)", "starting_structure": "a calculated one from the Materials Project"}, "values": {"is_altermagnet": false, "largest_spin_moment_within_a_sphere_μB": 0.69}, "ground_state": {"method": "r²SCAN+U", "program": "dft", "energy_above_hull_meV_per_atom": 17, "magnetic_order": "antiferromagnetic"}, "notes_on_the_results": {"notes": ["In the calculated order, spins are opposed in half of the V3–V4 pairs at 3.62 Å and in none at 3.70 Å. An element's sites are numbered as they come in the structure. The real crystal's pattern can be another.", "It isn't an altermagnet, since a translation takes one spin's atoms to the other's, which makes the two spins' bands the same at every k-point. None of the orders that were searched is one.", "The remaining notes are on the crystal's structure and ground state.", "The crystal's relaxation moved far from the starting structure.", "Another structure of this formula, one from the Materials Project in space group P1 too but with its atoms arranged differently, lies 5 meV per atom below the crystal."]}}